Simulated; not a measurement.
{"formula": "C5H6N2NiO6", "space_group": "P-1", "property": "electric field gradients and quadrupole couplings", "method": {"name": "r²SCAN+U+rVV10 (U = 2.4 eV on Ni)", "program": "our DFT code", "known_error": "In our tests on 74 crystals, none a known magnet or with a U, 83 quadrupole couplings lay typically 10% from the measured ones, but small ones can be far off, and in four salts with nearly degenerate d orbitals Fe's Mössbauer splittings were mostly 1.6 to 3 times too large."}, "notes": ["The gradients are for atoms at rest. Vzz is the tensor's principal value of largest size. A coupling is the size of eQVzz/h, for the isotope's tabulated quadrupole moment Q (Stone, IAEA, INDC(NDS)-0833, 2021). A site's number counts its element's sites in the structure's order.", "The gradient at Ni is less sure than the known error says. In our repeats of gradients over 0.3 × 10²¹ V/m² that passed our other checks, our DFT code's and VASP's sizes differed by over a quarter at 17 of 48 sites of Ni and 12 of 44 of Ir, against 4% of all others.", "The gradients are those of the magnetic state, whose order, uneven filling of the orbitals or slight distortion can give a site a gradient or an asymmetry that the structure's symmetry forbids. Where it makes a site's atoms differ, the largest is given. An NQR line leaves out the hyperfine field of that order, which would split it.", "Our tests had no ²H, and no ¹⁴N in a molecule. Where water or a CH₃, NH₃ or NH₄ group turns, a measured coupling is an average, and can be far smaller.", "The remaining notes are on the crystal's structure and ground state.", "In our tests on oxides of divalent Mn or Ni, the gap in r²SCAN with a U was mostly too narrow, by up to 1.8 eV.", "r²SCAN+U+rVV10 can choose the wrong magnetic order, or give one to a crystal that really has none."], "caution": "Some of these results are doubtful; see the notes after them.", "structure": {"cell": {"a": 6.808, "b": 7.286, "c": 8.485, "alpha": 106.83, "beta": 90.27, "gamma": 112.69}, "sites": [["Ni", "2i", 0.2086, 0.2174, 0.059], ["C", "2i", 0.1323, 0.2241, 0.7214], ["C", "2i", 0.2235, 0.2352, 0.5649], ["C", "2i", 0.419, 0.2461, 0.3596], ["C", "2i", 0.4199, 0.2366, 0.5214], ["C", "2i", 0.4199, 0.7384, 0.7575], ["O", "2i", 0.0451, 0.7605, 0.2606], ["O", "2i", 0.1202, 0.8892, 0.9967], ["O", "2i", 0.2433, 0.1936, 0.8222], ["O", "2i", 0.2584, 0.524, 0.1096], ["O", "2i", 0.2414, 0.7365, 0.7187], ["O", "2i", 0.476, 0.7273, 0.8969], ["N", "2i", 0.1175, 0.2421, 0.4325], ["N", "2i", 0.2328, 0.2471, 0.3073], ["H", "2i", 0.0316, 0.7568, 0.5809], ["H", "2i", 0.1258, 0.836, 0.0915], ["H", "2i", 0.1766, 0.8218, 0.8968], ["H", "2i", 0.1627, 0.5852, 0.1651], ["H", "2i", 0.3299, 0.6014, 0.0345], ["H", "2i", 0.4558, 0.7653, 0.401]], "relaxed_in": "r²SCAN+U+rVV10 (U = 2.4 eV on Ni)", "starting_structure": "a measured one from the Crystallography Open Database"}, "values": {"sites": {"Ni": {"Vzz_1e21_V_per_m2": -3.08, "asymmetry": 0.86, "isotope": "61Ni", "quadrupole_coupling_size_MHz": 12.0, "highest_NQR_line_MHz": 6.72}, "C1": {"Vzz_1e21_V_per_m2": 3.29, "asymmetry": 0.19}, "C2": {"Vzz_1e21_V_per_m2": -2.3, "asymmetry": 0.21}, "C3": {"Vzz_1e21_V_per_m2": -1.67, "asymmetry": 0.38}, "C4": {"Vzz_1e21_V_per_m2": 2.36, "asymmetry": 0.38}, "C5": {"Vzz_1e21_V_per_m2": 3.49, "asymmetry": 0.31}, "O1": {"Vzz_1e21_V_per_m2": -12.2, "asymmetry": 0.7, "isotope": "17O", "quadrupole_coupling_size_MHz": 7.55, "highest_NQR_line_MHz": 2.1}, "O2": {"Vzz_1e21_V_per_m2": 9.29, "asymmetry": 0.98, "isotope": "17O", "quadrupole_coupling_size_MHz": 5.75, "highest_NQR_line_MHz": 1.53}, "O3": {"Vzz_1e21_V_per_m2": -11.7, "asymmetry": 0.77, "isotope": "17O", "quadrupole_coupling_size_MHz": 7.26, "highest_NQR_line_MHz": 1.99}, "O4": {"Vzz_1e21_V_per_m2": -15.0, "asymmetry": 0.62, "isotope": "17O", "quadrupole_coupling_size_MHz": 9.25, "highest_NQR_line_MHz": 2.61}, "O5": {"Vzz_1e21_V_per_m2": -11.8, "asymmetry": 0.63, "isotope": "17O", "quadrupole_coupling_size_MHz": 7.29, "highest_NQR_line_MHz": 2.05}, "O6": {"Vzz_1e21_V_per_m2": 10.3, "asymmetry": 0.9, "isotope": "17O", "quadrupole_coupling_size_MHz": 6.39, "highest_NQR_line_MHz": 1.72}, "N1": {"Vzz_1e21_V_per_m2": 5.54, "asymmetry": 0.86, "Vzz_axis": "towards a neighbouring N", "isotope": "14N", "quadrupole_coupling_size_MHz": 2.74, "highest_NQR_line_MHz": 2.64}, "N2": {"Vzz_1e21_V_per_m2": 6.99, "asymmetry": 0.97, "isotope": "14N", "quadrupole_coupling_size_MHz": 3.45, "highest_NQR_line_MHz": 3.43}, "H1": {"Vzz_1e21_V_per_m2": 2.99, "asymmetry": 0.15, "isotope": "2H", "quadrupole_coupling_size_MHz": 0.206, "highest_NQR_line_MHz": 0.162}, "H2": {"Vzz_1e21_V_per_m2": 2.86, "asymmetry": 0.1, "isotope": "2H", "quadrupole_coupling_size_MHz": 0.198, "highest_NQR_line_MHz": 0.153}, "H3": {"Vzz_1e21_V_per_m2": 2.49, "asymmetry": 0.1, "isotope": "2H", "quadrupole_coupling_size_MHz": 0.172, "highest_NQR_line_MHz": 0.133}, "H4": {"Vzz_1e21_V_per_m2": 3.61, "asymmetry": 0.14, "isotope": "2H", "quadrupole_coupling_size_MHz": 0.25, "highest_NQR_line_MHz": 0.196}, "H5": {"Vzz_1e21_V_per_m2": 3.4, "asymmetry": 0.15, "isotope": "2H", "quadrupole_coupling_size_MHz": 0.235, "highest_NQR_line_MHz": 0.185}, "H6": {"Vzz_1e21_V_per_m2": 2.96, "asymmetry": 0.04, "isotope": "2H", "quadrupole_coupling_size_MHz": 0.205, "highest_NQR_line_MHz": 0.156}}}, "ground_state": {"method": "r²SCAN+U+rVV10", "program": "our DFT code", "energy_above_hull_meV_per_atom": 140, "magnetic_order": "ferromagnetic", "kind_of_order_is_decided_in_this_method": false}, "notes_on_the_results": {"notes": ["By Löwdin's projections, N1's p orbital along the axis of Vzz holds 1.08 electrons, and the two across it 1.38 each on average; N2's p orbital along the axis of Vzz holds 1.03 electrons, and the two across it 1.40 each on average. These counts move charge from anions to cations, so they compare only between sites with like neighbours, and to about 0.03 electron. In our tests such counts followed large changes of a gradient, but not always those of about 10%.", "Where the asymmetry is near 1, Vzz's sign and axis say little.", "The remaining notes are on the crystal's structure and ground state.", "The magnetic order is undecided, since the lowest states are too close to rank with confidence.", "The gap depends on the order: in r²SCAN+U+rVV10 and on the same k-points, another state, with opposed spins and no net moment, has a gap that is 0.21 eV wider."]}, "run_times": {"this_property": ["Our DFT code, r²SCAN+U+rVV10 single point with electric field gradients (40 atoms, 120 k-points, spin-polarised): 65 s on 16 vCPUs (AMD EPYC).", "Our DFT code, r²SCAN+U+rVV10 single point (40 atoms, 120 k-points, spin-polarised): 1.9 min on 16 vCPUs (AMD EPYC).", "Together these used 47 vCPU-minutes."]}}